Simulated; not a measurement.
{"formula": "TlNb2PS10", "space_group": "Pc", "property": "spontaneous polarisation and its reversal", "method": {"name": "r²SCAN+rVV10, with a search for a non-polar structure from which the Berry phase could be followed, at 0 K", "program": "The DFT code, with our own scripts for that search", "known_error": "The error of these figures isn't known, since our tests against measurement counted no such run."}, "notes": ["Of six far references that were found, DFT was given only the two that a learned potential, PET-OMat, chose after relaxing each itself. No value here is the potential's.", "References were sought only in the crystal's primitive cell. An antipolar order that needs a larger cell wasn't tried, and could lie far lower, even below the crystal.", "The search can miss a real ferroelectric, as in our tests it did NaNO₂, which reverses by turning its groups.", "The values leave out spin–orbit coupling.", "The remaining notes are on the crystal's structure and ground state.", "The gap in r²SCAN+rVV10 is typically 20 to 30% too narrow, by our tests."], "caution": "Some of these results are doubtful; see the notes after them.", "structure": {"cell": {"a": 6.944, "b": 7.347, "c": 13.055, "beta": 106.53}, "sites": [["Tl", "2a", 0, 0.0095, 0], ["Nb", "2a", 0.4167, 0.4352, 0.2424], ["Nb", "2a", 0.4248, 0.4442, 0.9528], ["P", "2a", 0.5773, 0.094, 0.122], ["S", "2a", 0.1552, 0.3632, 0.3316], ["S", "2a", 0.1549, 0.3722, 0.7881], ["S", "2a", 0.1594, 0.45, 0.0582], ["S", "2a", 0.3532, 0.3329, 0.5889], ["S", "2a", 0.373, 0.0908, 0.2097], ["S", "2a", 0.4356, 0.0876, 0.9605], ["S", "2a", 0.6792, 0.3493, 0.4142], ["S", "2a", 0.685, 0.3602, 0.1388], ["S", "2a", 0.6968, 0.3896, 0.8635], ["S", "2a", 0.7867, 0.0939, 0.672]], "relaxed_in": "r²SCAN+rVV10", "starting_structure": "a calculated one from the Materials Project"}, "values": {"spontaneous_polarisation_μC_per_cm2": null, "switching_barrier_upper_bound_meV_per_atom": null, "polar_well_depth_upper_bound_meV_per_atom": null, "ideal_switching_field_upper_bound_MV_per_cm": null}, "ground_state": {"method": "r²SCAN+rVV10", "program": "dft", "energy_above_hull_meV_per_atom": 0, "magnetic_order": "none"}, "notes_on_the_results": {"notes": ["This run failed a check, so its figures are only in these notes, as calculated, and aren't given as values. The non-polar structure that was found is so distant that, without a firm path to it, it says little of the polar well.", "No polarisation or barrier is given. The reference is a non-polar structure halfway to the reversed crystal, but it has no gap, or one under 0.15 eV, in r²SCAN+rVV10 (whose gaps are usually too narrow). Each atom is taken straight to a nearby place of its kind in the reversed copy, so routes on which a group turns far, and most on which layers slide, aren't tried.", "Relaxed with its symmetry held, the reference has space group P2/c, and came out 172 meV per atom above the crystal.", "With its own axes and origin, it has a = 6.85 Å, b = 8.337 Å, c = 12.701 Å and beta = 107.65°, with Tl at 2e (0, 0.1003, 0.25), Nb at 4g (0.4957, 0.4233, 0.12), P at 2f (0.5, 0.9953, 0.25), S at 4g (0.2374, 0.4116, 0.2061), S at 4g (0.238, 0.3984, 0.4861), S at 4g (0.2505, 0.1447, 0.6945), S at 4g (0.2536, 0.3769, 0.9217) and S at 4g (0.4671, 0.1254, 0.386).", "Another reference, in space group P2/c, lies 272 meV per atom above the crystal. It gives no polarisation, since a point on the way to it couldn't be calculated.", "The search found only far references, which take a large shear, or a shift of over 1.2 Å for some atom or 0.56 Å as a root mean square. A real crystal may well not switch by so long a route.", "The remaining notes are on the crystal's structure and ground state.", "The crystal's strongest bonds, judged by their lengths, formed layers before its relaxation, and now form a three-dimensional network."]}, "run_times": {"this_property": ["The learned potential PET-OMat, screening of polarisation-switching paths (28 atoms, 6 paths): 62 s on 4 vCPUs (AMD EPYC).", "r²SCAN+rVV10 relaxation, 5 runs (28 atoms): from 27 s (16 k-points, 13 steps) to 69 s (75 k-points, 11 steps) on 16 vCPUs (Intel Xeon), summing to 4.4 min.", "r²SCAN+rVV10 single point (28 atoms, 72 k-points): 25 s on 16 vCPUs (Intel Xeon).", "r²SCAN+rVV10 single point with band energies, 2 runs (28 atoms, 40 k-points): 13 s (bands at 11 k-points) and 34 s (bands at 90 k-points) on 16 vCPUs (Intel Xeon).", "r²SCAN+rVV10 single point with Berry-phase polarisation, 6 runs (28 atoms, 48 k-points): 11 to 24 s each on 16 vCPUs (Intel Xeon), summing to 1.9 min.", "r²SCAN+rVV10 single point with Berry-phase polarisation, stopped by an error, 2 runs (28 atoms, 48 k-points): 49 to 61 s each on 16 vCPUs (Intel Xeon).", "Together these used 2.6 vCPU-hours."]}}